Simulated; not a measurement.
{"formula": "FePd5", "space_group": "P-62m", "property": "orbital make-up of the electronic states", "method": {"name": "r²SCAN, with Löwdin's projections of the states", "program": "our DFT code", "known_error": "In our tests on 61 crystals, our DFT code and VASP agreed within 0.05 eV on a centre and 1 point on a share nine times in ten, but another choice of orbitals often changes a share by 10 to 60% of itself, and typically moves a centre by 0.1 eV, or by 0.3 for an early metal's d and 0.7 for a metal's p."}, "notes": ["Our DFT code projects the states on free atoms' orbitals, made orthogonal by Löwdin's method, and our own script averages over energy, so counts and shares are approximate.", "A shell's centre is the mean energy of the middle 80% of its filled states, over all its element's atoms, and its marks are the means around their 10% and 90% points. Its count includes its share of the bonds, so a formally empty shell has one too.", "Energies are from the Fermi level, and states are counted down to −12 eV. A shell may have gaps between its marks, so its centre is a mean and needn't be a level. Weight in a distant band can pull a mark far out, and the centre too.", "Densities of states are of both spins, and are converged to about 5%, except beside narrow peaks and in dips. Those at the Fermi level are averaged over about 0.1 eV, so beside a steep edge they take in its tail.", "The rest of the states lies in shells that aren't named, such as most elements' outer s, or in no orbital, as between the atoms. Most metals' empty p shells aren't projected on, so their neighbours' counts and shares take in part of that weight.", "The remaining notes are on the crystal's structure and ground state.", "r²SCAN puts the magnetic metals Cr, Fe and Co too low in energy beside many of their compounds, so one that has been made can seem unstable, most of all where that element is among its competing phases.", "r²SCAN can give a metal moments that are too large, or that the real one lacks, and can choose the wrong order."], "structure": {"cell": {"a": 4.758, "c": 4.468}, "sites": [["Fe", "1a", 0, 0, 0], ["Pd", "2c", "1/3", "2/3", 0], ["Pd", "3g", 0.329, 0, 0.5]], "relaxed_in": "r²SCAN", "starting_structure": "a calculated one from the Alexandria database"}, "values": {"filled_shells": {"Fe 3d": {"electrons_per_atom": 6.3, "centre_eV": -4.03, "lower_mark_eV": -5.4, "upper_mark_eV": -1.2}, "Pd 4d": {"electrons_per_atom": 9.3, "centre_eV": -2.75, "lower_mark_eV": -4.9, "upper_mark_eV": -0.7}}, "states_at_the_fermi_level_per_eV_per_atom": 0.64, "mean_states_per_eV_per_atom_in_ranges_from_the_fermi_level": {"−1.5 to 0 eV": 1.49, "−0.3 to 0 eV": 0.72, "0 to 0.3 eV": 0.57, "0 to 1.5 eV": 0.73}, "shares_at_the_fermi_level_percent": {"Pd 4d": 71, "Fe 3d": 12, "the rest": 17}, "states_at_the_fermi_level_per_eV_per_atom_of_its_element": {"Fe 3d": 0.46, "Pd 4d": 0.54}}, "ground_state": {"method": "r²SCAN", "program": "our DFT code", "energy_above_hull_meV_per_atom": 28, "magnetic_order": "ferromagnetic"}, "notes_on_the_results": {"notes": ["Within 1.5 eV of the Fermi level the density of states, per eV and atom and averaged over about 0.1 eV, is highest (2.02) at −0.55 eV. Within 1.5 eV of the Fermi level it is lowest (0.30) at the upper end of that range.", "The remaining notes are on the crystal's structure and ground state.", "The crystal lies 28 meV per atom above another structure of this formula, one from Alexandria in space group Cmmm."]}, "run_times": {"this_property": ["Our DFT code, r²SCAN single point with density of states (6 atoms, 648 k-points, 3,840-point k-mesh for the density of states, spin-polarised): 37 s on 16 vCPUs (AMD EPYC)."]}}